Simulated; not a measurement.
{"formula": "ScIrCuIn", "space_group": "F-43m", "property": "relaxed structure and formation energy", "method": {"name": "r²SCAN", "program": "our DFT code", "known_error": "On alloys and other crystals with few anions or none in our tests, it missed measured formation enthalpies by 0.05 eV per atom and volumes by 1.5% on average. Its competing phases and elements may have used any of our builds. Put on one zero, their energies agreed within 0.13 meV per atom in nine of ten, but about one magnetic run in fifty ended in another state."}, "notes": ["A learned potential took the relaxation's first steps, and DFT finished it. No distortion of lower symmetry was looked for, except any that an order of spins or orbitals brings, so the crystal may be unstable against one.", "The values with spin–orbit coupling rest on a further run, with no atom moved. All the others leave it out. In our tests on six compounds, our DFT code and VASP differed by 0.01 eV per atom on average in the coupling's effect on the formation energy.", "The hull is built from a list of measured and predicted phases of these elements, in the same method. Most of those were relaxed by a learned potential and then loosely by DFT, which in a few left the potential's cell as it was.", "In our tests the cohesive energies of 22 transition metals missed by 0.4 eV per atom on average, and a compound carries its elements' errors in proportion.", "The states at the Fermi level are averaged over about 0.1 eV.", "The formation energy is relative to hcp Sc (ferromagnetic in r²SCAN, unlike the real metal; the moments lower that metal by about 40 meV per Sc atom), fcc Ir, fcc Cu and tetragonal In.", "Our list of phases has no other structure of this formula, so none was compared."], "values": {"formation_energy_eV_per_atom": -0.512, "energy_above_hull_meV_per_atom": 88, "cohesive_energy_eV_per_atom": 4.87, "band_gap_eV": 0.0, "states_at_fermi_level_per_eV_per_atom": 0.56, "unenhanced_sommerfeld_coefficient_mJ_per_K2_per_mol_of_atoms": 1.31, "density_g_per_cm3": 10.42, "volume_Å3_per_atom": 16.56, "magnetic_order": "none", "formation_energy_with_spin_orbit_eV_per_atom": -0.502, "band_gap_with_spin_orbit_eV": 0.0, "states_at_fermi_level_with_spin_orbit_per_eV_per_atom": 0.57, "dimensions_of_bonding": 3, "is_polar": false, "nearest_neighbours_Å": {"Ir–In": 2.78, "Sc–Cu": 2.78}, "neighbours": {"Sc": "4 Cu at 2.78 Å, 4 Ir at 2.78 Å and 6 In at 3.21 Å", "Ir": "4 In at 2.78 Å, 4 Sc at 2.78 Å and 6 Cu at 3.21 Å", "Cu": "4 Sc at 2.78 Å, 4 In at 2.78 Å and 6 Ir at 3.21 Å", "In": "4 Ir at 2.78 Å, 4 Cu at 2.78 Å and 6 Sc at 3.21 Å"}, "lowest_mixture_of_other_formulas": [{"formula": "ScIr", "space_group": "Pm-3m", "share_of_atoms": 0.375, "formation_energy_eV_per_atom": -1.122, "structure_is_from": "the Materials Project"}, {"formula": "ScCu4In", "space_group": "F-43m", "share_of_atoms": 0.375, "formation_energy_eV_per_atom": -0.3, "structure_is_from": "the Materials Project"}, {"formula": "IrIn3", "space_group": "Pnma", "share_of_atoms": 0.25, "formation_energy_eV_per_atom": -0.269, "structure_is_from": "the Materials Project"}], "energy_above_that_mixture_meV_per_atom": 88}, "structure": {"cell": {"a": 6.423}, "sites": [["Sc", "4a", 0, 0, 0], ["Ir", "4c", 0.25, 0.25, 0.25], ["Cu", "4d", 0.75, 0.75, 0.75], ["In", "4b", 0.5, 0.5, 0.5]], "relaxed_in": "r²SCAN", "before_relaxation": {"source": "a calculated one from the Open Quantum Materials Database", "space_group": "F-43m", "cell": {"a": 6.471}, "sites": [["Sc", "4a", 0, 0, 0], ["Ir", "4c", 0.25, 0.25, 0.25], ["Cu", "4d", 0.75, 0.75, 0.75], ["In", "4b", 0.5, 0.5, 0.5]]}}, "notes_on_the_results": {"notes": ["No lower state came from starting with parallel or opposed spins."]}, "run_times": {"relaxation_and_ground_state": ["The learned potential PET-MAD, first guess at the structure, which DFT may not use (4 atoms): 13 s on 4 vCPUs (Intel Xeon).", "Our DFT code, r²SCAN single point, 7 runs: from 5 s (4 atoms, 8×8×8 k-mesh, light settings) to 32 s (8 atoms, 256 k-points, spin-polarised, light settings) on 4 vCPUs, summing to 1.7 min.", "Our DFT code, r²SCAN relaxation, 2 runs (4 atoms, 4 steps): 8 s (8×8×8 k-mesh) and 16 s (15×15×15 k-mesh) on 4 vCPUs (AMD EPYC).", "Our DFT code, r²SCAN single point with band energies (4 atoms, 9×9×9 k-mesh, bands at 132 k-points): 11 s on 4 vCPUs (Intel Xeon).", "Our DFT code, r²SCAN single point with density of states (4 atoms, 13×13×13 k-mesh): 10 s on 4 vCPUs (AMD EPYC).", "Our DFT code, r²SCAN+SOC single point with density of states (4 atoms, 13×13×13 k-mesh): 9 s on 16 vCPUs (AMD EPYC).", "Together these used 13 vCPU-minutes."]}}